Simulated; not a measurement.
{"formula": "Fe3Co", "space_group": "Pmma", "property": "Bader charges", "method": {"name": "r²SCAN, with Bader's analysis of the density", "program": "our DFT code", "known_error": "In our tests on over 100 crystals, our DFT code's and VASP's mean charges of an element differed by 0.01 e in the median, and by about 0.3 e at most, in perchlorates, where our DFT code's match a calculation with all the electrons."}, "notes": ["Sites are numbered by element in the order of the structure's list, and are given only where an element's atoms differ by 0.05 e or more.", "A Bader charge is not an oxidation state: in a salt it's usually smaller, and in an alloy it also counts how the atoms share the space.", "Our own script averages the atoms' charges, and gives any maximum of the density on a bond between two like atoms of a non-metal or metalloid to those atoms.", "Electrons between the atoms, as in an electride, count as an atom's unless the density has a maximum there.", "The remaining notes are on the crystal's structure and ground state.", "r²SCAN puts the magnetic metals Cr, Fe and Co too low in energy beside many of their compounds, so one that has been made can seem unstable, most of all where that element is among its competing phases.", "r²SCAN can give a metal moments that are too large, or that the real one lacks, and can choose the wrong order."], "caution": "The crystal's structure or ground state is in some doubt; see the notes after the results.", "structure": {"cell": {"a": 2.831, "b": 4.022, "c": 8.059}, "sites": [["Fe", "2e", 0.25, 0, 0.1258], ["Fe", "2e", 0.25, 0, 0.6249], ["Fe", "2f", 0.25, 0.5, 0.3713], ["Co", "2f", 0.25, 0.5, 0.8773]], "relaxed_in": "r²SCAN", "starting_structure": "a calculated one from the Alexandria database"}, "values": {"mean_charges_e": {"Fe": 0.07, "Co": -0.2}, "charges_of_unlike_sites_e": {"Fe1": 0.13, "Fe2": 0.0, "Fe3": 0.07}, "mean_basin_volumes_Å3": {"Fe": 11.4, "Co": 11.8}}, "ground_state": {"method": "r²SCAN", "program": "our DFT code", "energy_above_hull_meV_per_atom": 27, "magnetic_order": "ferromagnetic"}, "notes_on_the_results": {"notes": ["The remaining notes are on the crystal's structure and ground state.", "Another structure of this formula, one from the Materials Project in space group P4/mmm, lies 21 meV per atom below the crystal."]}, "run_times": {"this_property": ["Our DFT code, r²SCAN single point with Bader charges (8 atoms, 936 k-points, spin-polarised): 41 s on 16 vCPUs (AMD EPYC)."]}}